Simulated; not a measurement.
{"formula": "Sr4NiRe2O12", "space_group": "R-3m", "property": "phonon spectrum", "method": {"name": "harmonic phonons by finite displacements in r²SCAN+U", "program": "Our DFT code for the forces and phonopy 4.13 for the interpolation, with our own scripts for the force constants and sums", "known_error": "In our tests of r²SCAN, 11 of 136 crystals with a measured structure had an imaginary mode, and in 7 crystals whose lowest mode was at 20i to 73i cm⁻¹, VASP's lay within 9 cm⁻¹ of it."}, "notes": ["The force constants are from frozen waves at 4 distinct wavevectors, on a superlattice that is at least 11 Å across.", "The LO–TO splitting is from Born charges and ε∞ found by perturbation theory in our DFT code with PBEsol+U, on the crystal as relaxed in PBEsol+U, with a U of 6.2 eV on Ni, so the longitudinal modes and the highest frequency are less sure than the rest.", "The zone's boundary is listed only where a wave doubles the cell.", "The dispersion's lines are in the reciprocal axes of the conventional cell, and run from Γ up to the wave that doubles the primitive cell. A point with * is interpolated, which is least sure for the lowest branches, and can make a real mode imaginary. At ζ = 0 the longitudinal modes have their shift for that direction.", "A negative frequency is an imaginary one.", "Wavevectors q are in the reciprocal axes of the conventional cell.", "The values leave out spin–orbit coupling.", "The remaining notes are on the crystal's structure and ground state.", "In our tests on oxides of divalent Mn or Ni, the gap in r²SCAN with a U was mostly too narrow, by up to 1.8 eV.", "With spin–orbit coupling a gap in r²SCAN+U is usually too narrow, so it needn't be nearer the real one than the gap without.", "r²SCAN+U can choose the wrong magnetic order, or give one to a crystal that really has none."], "caution": "Some of these results are doubtful; see the notes after them.", "structure": {"cell": {"a": 5.525, "c": 26.781}, "sites": [["Sr", "6c", 0, 0, 0.1319], ["Sr", "6c", 0, 0, 0.292], ["Ni", "3a", 0, 0, 0], ["Re", "6c", 0, 0, 0.4206], ["O", "18h", 0.1594, 0.8406, 0.6231], ["O", "18h", 0.1622, 0.8378, 0.4563]], "relaxed_in": "r²SCAN+U (U = 2.4 eV on Ni)", "starting_structure": "a calculated one from the Open Quantum Materials Database"}, "values": {"has_imaginary_modes": true, "most_imaginary_frequency_cm-1": -98, "most_imaginary_at": "Γ", "highest_frequency_cm-1": 867, "optical_frequencies_at_gamma_cm-1": [-98, -36, -36, 96, 96, 96, 97, 97, 108, 112, 120, 120, 121, 123, 123, 131, 131, 137, 137, 145, 159, 194, 242, 249, 249, 250, 250, 251, 266, 266, 314, 314, 324, 335, 335, 432, 448, 448, 454, 454, 461, 461, 592, 592, 639, 639, 667, 683, 683, 697, 697, 794, 859, 867], "frequencies_at_zone_boundary_cm-1": {"q = (0, 0, 3/2)": [-64, -64, -39, 18, 39, 39, 58, 58, 84, 106, 108, 112, 120, 120, 120, 120, 125, 125, 129, 129, 144, 144, 148, 162, 213, 230, 230, 235, 252, 252, 256, 275, 275, 314, 314, 341, 341, 423, 427, 441, 441, 453, 459, 459, 469, 592, 592, 639, 639, 683, 683, 697, 697, 775, 799, 864, 867], "q = (1/2, 0, 1/2)": [-40, 74, 74, 75, 80, 81, 86, 96, 97, 107, 112, 112, 119, 124, 131, 133, 140, 154, 156, 161, 162, 174, 205, 206, 210, 230, 232, 246, 255, 270, 270, 280, 288, 336, 354, 369, 384, 412, 422, 430, 432, 434, 452, 466, 477, 595, 606, 629, 634, 666, 682, 702, 754, 758, 806, 848, 854], "q = (0, 1/2, 1)": [5, 75, 78, 80, 81, 85, 90, 93, 96, 100, 109, 117, 119, 121, 130, 133, 134, 140, 156, 164, 166, 171, 179, 203, 223, 233, 235, 243, 260, 262, 272, 291, 294, 352, 354, 366, 370, 409, 415, 432, 437, 441, 444, 473, 473, 594, 630, 635, 635, 640, 681, 703, 748, 775, 794, 850, 852]}, "dispersion_cm-1": {"(ζ, 0, 0)": {"ζ = 0": [-98, -36, -36, 0, 0, 0, 96, 96, 96, 97, 100, 107, 112, 120, 121, 121, 123, 131, 131, 137, 137, 145, 159, 165, 194, 242, 249, 249, 250, 251, 257, 266, 268, 314, 324, 335, 335, 423, 432, 448, 449, 454, 454, 461, 461, 592, 592, 639, 661, 667, 683, 683, 697, 783, 794, 859, 867], "ζ = 3/4*": [-62, 50, 57, 62, 76, 88, 89, 98, 100, 103, 106, 112, 114, 118, 121, 128, 132, 134, 137, 142, 150, 154, 161, 172, 228, 233, 240, 245, 255, 255, 258, 274, 302, 327, 334, 346, 355, 417, 420, 436, 445, 449, 456, 461, 472, 593, 606, 637, 639, 667, 681, 701, 717, 776, 795, 857, 861], "ζ = 3/2": [5, 75, 78, 80, 81, 85, 90, 93, 96, 100, 109, 117, 119, 121, 130, 133, 134, 140, 156, 164, 166, 171, 179, 203, 223, 233, 235, 243, 260, 262, 272, 291, 294, 352, 354, 366, 370, 409, 415, 432, 437, 441, 444, 473, 473, 594, 630, 635, 635, 640, 681, 703, 748, 775, 794, 850, 852]}, "(ζ, ζ, 0)": {"ζ = 0": [-98, -36, -36, 0, 0, 0, 96, 96, 96, 97, 100, 107, 112, 120, 121, 121, 123, 131, 131, 137, 137, 145, 159, 165, 194, 242, 249, 249, 250, 251, 257, 266, 268, 314, 324, 335, 335, 423, 432, 448, 449, 454, 454, 461, 461, 592, 592, 639, 661, 667, 683, 683, 697, 783, 794, 859, 867], "ζ = 1/3*": [72, 76, 77, 85, 87, 91, 97, 102, 105, 106, 108, 118, 125, 130, 133, 139, 142, 144, 157, 160, 162, 168, 185, 197, 216, 232, 237, 250, 256, 277, 286, 294, 307, 338, 361, 367, 379, 383, 406, 420, 439, 450, 455, 470, 472, 597, 609, 630, 634, 659, 691, 692, 767, 779, 781, 847, 850], "ζ = 1/2": [5, 75, 78, 80, 81, 85, 90, 93, 96, 100, 109, 117, 119, 121, 130, 133, 134, 140, 156, 164, 166, 171, 179, 203, 223, 233, 235, 243, 260, 262, 272, 291, 294, 352, 354, 366, 370, 409, 415, 432, 437, 441, 444, 473, 473, 594, 630, 635, 635, 640, 681, 703, 748, 775, 794, 850, 852]}, "(0, 0, ζ)": {"ζ = 0": [-98, -36, -36, 0, 0, 0, 96, 96, 96, 97, 97, 112, 120, 120, 121, 123, 123, 131, 131, 137, 137, 145, 148, 159, 194, 242, 249, 249, 250, 250, 253, 266, 266, 314, 314, 335, 335, 412, 432, 448, 448, 454, 454, 461, 463, 592, 592, 639, 639, 683, 683, 697, 697, 774, 794, 863, 867], "ζ = 3/4*": [-85, -54, -54, 28, 28, 50, 74, 74, 89, 98, 112, 112, 116, 121, 121, 124, 124, 130, 130, 135, 141, 141, 148, 160, 203, 237, 237, 239, 252, 252, 255, 272, 272, 314, 314, 338, 338, 416, 431, 444, 444, 456, 457, 457, 467, 592, 592, 639, 639, 683, 683, 697, 697, 775, 797, 863, 867], "ζ = 3/2": [-64, -64, -39, 18, 39, 39, 58, 58, 84, 106, 108, 112, 120, 120, 120, 120, 125, 125, 129, 129, 144, 144, 148, 162, 213, 230, 230, 235, 252, 252, 256, 275, 275, 314, 314, 341, 341, 423, 427, 441, 441, 453, 459, 459, 469, 592, 592, 639, 639, 683, 683, 697, 697, 775, 799, 864, 867]}}, "density_of_states": {"bin_width_cm-1": 50, "percent_of_modes": [1, 13, 19, 7, 8, 8, 4, 4, 8, 6, 0, 2, 5, 5, 1, 4, 1, 3], "percent_imaginary": 1.2}, "mean_frequency_cm-1": null, "zero_point_energy_meV_per_atom": null, "vibrational_entropy_J_per_K_mol_atoms": null, "isochoric_heat_capacity_J_per_K_mol_atoms": null}, "ground_state": {"method": "r²SCAN+U", "program": "our DFT code", "energy_above_hull_meV_per_atom": 0, "magnetic_order": "ferromagnetic", "kind_of_order_is_decided_in_this_method": false}, "notes_on_the_results": {"notes": ["There are imaginary modes at 3 of the 4 wavevectors that were calculated. The lowest calculated mode is 98i cm⁻¹ at Γ. It has 100% of its kinetic energy on O, and moves the atoms mostly perpendicular to c. O moves furthest. So the crystal would distort at 0 K, unless zero-point motion prevents it. Heat can make such a structure stable, which harmonic phonons can't show.", "The optical frequencies at Γ are without the shift of the longitudinal modes, which takes none above the highest.", "The sums over the modes don't count as values, since they need every mode to be real. With every imaginary mode, which is 1.2% of all, taken as a real one of the same size, the sums over the zone give a mean frequency of 325 cm⁻¹, a zero-point energy of 60.5 meV per atom, and at 298 K an entropy of 24.2 and a heat capacity of 19.7 J/(K·mol of atoms). The lowest gap in the spectrum runs from 477 to 592 cm⁻¹.", "The forces are those of its calculated ferromagnetic order at 0 K.", "The remaining notes are on the crystal's structure and ground state.", "The magnetic order is undecided, since the lowest states are too close to rank with confidence."]}, "run_times": {"this_property": ["Our DFT code, r²SCAN+U single point (19 atoms, 128 k-points, spin-polarised): 28 s on 4 vCPUs (AMD EPYC).", "Our DFT code, r²SCAN+U single point, 60 runs (spin-polarised): from 26 s (19 atoms, 128 k-points) to 92 s (38 atoms, 64 k-points) on 16 vCPUs (AMD EPYC), summing to 65 min.", "Our DFT code, PBEsol+U single point, 2 runs (19 atoms, spin-polarised): 10 s (49 k-points) and 19 s (196 k-points) on 4 vCPUs (AMD EPYC).", "Our DFT code, PBEsol+U relaxation (19 atoms, 49 k-points, spin-polarised, 6 steps): 16 s on 4 vCPUs (AMD EPYC).", "Our DFT code, PBEsol+U single point with band energies, 3 runs (19 atoms, 196 k-points, spin-polarised): from 11 s (bands at 36 k-points) to 12 s (bands at 11 k-points) on 16 vCPUs (AMD EPYC), summing to 34 s.", "Our DFT code, PBEsol+U DFPT permittivity and Born charges with their ground state (19 atoms, 64 k-points, further k-points of its own for the field's response, spin-polarised): 33 s on 16 vCPUs (AMD EPYC).", "phonopy, phonon spectrum and thermal properties from given force constants (19 atoms): 6 s on 4 vCPUs (AMD EPYC).", "phonopy, phonon density of states from given force constants (19 atoms): 4 s on 4 vCPUs (AMD EPYC).", "phonopy, phonon dispersion from given force constants (19 atoms): 2 s on 4 vCPUs (AMD EPYC).", "Together these used 18 vCPU-hours."]}}